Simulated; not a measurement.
{"defect": "N in place of O", "place": "1.1 Å from the electrode's outer plane at interface 1", "stack": "orthorhombic Hf₀.₅Zr₀.₅O₂ between TiN(111) electrodes", "series": ["N in place of O, in a stack of orthorhombic Hf₀.₅Zr₀.₅O₂ between TiN(111) electrodes, by its depth", "Impurities in place of O at interface 1, in a stack of orthorhombic Hf₀.₅Zr₀.₅O₂ between TiN(111) electrodes, by the element", "N in place of O at the interface, for orthorhombic Hf₀.₅Zr₀.₅O₂ between electrodes, by the electrode"], "model": "The clean cell has 356 atoms and an area of 160 Å², with sides of 15.2 and 10.5 Å. It repeats the electrode and the oxide with no vacuum, so it's a shorted capacitor with two interfaces, whose outer planes of metal are 17.9 Å apart. The electrode is 7 atomic planes of rock-salt TiN(111), ending in Ti. It's strained by +1.6% and +1.3% in the plane, to fit the oxide, which has r²SCAN's lattice. The oxide has its exact formula, with no further oxygen for the electrode. Its interior is polarised across the layers, from interface 2 towards interface 1, and its planes of Hf and Zr alternate. From interface 1 to 2, its planes of 12 cations have 12, 24, 24, 24, 24, 24 and 12 O atoms before, between and after them. The learned potential PET-MAD annealed its faces from 2200 K, with springs that kept the electrode whole and the layers from mixing. r²SCAN took the lowest of 3 such stacks, tried 28 local disturbances on it (none of the last round lowered it by over 0.06 eV), and relaxed its atoms and period. It is one model, and a real interface has many structures.", "method": "Plane-wave PAW DFT, with waves that fade out about a cutoff of 510 eV and end at 561, a shifted 2×2×1 k-mesh and 0.2 eV of Gaussian smearing, extrapolated to none. The meta-GGA r²SCAN relaxed all the atoms. The screened hybrid HSE06, the meta-GGA LAK and the GGA PBEsol are single points on its structures. Each functional's last run had a search for lower electronic states, and a free spin unless a note says otherwise. A hybrid gives the oxide the widest gap of these, and is the least suited to the metal. The learned potential PET-MAD relaxed 15 starts at this site. r²SCAN relaxed 2 of the resulting forms. Before r²SCAN's lowest form was chosen, another learned potential relaxed 64 distortions of the best so far, and r²SCAN relaxed 2 of the new forms that it gave. The lattice is the clean stack's. Every formation energy includes r²SCAN's step to a 4×4×1 mesh, which is +0.01 eV. The oxide's band edges are its bulk's in the same functional, lined up by the potential at its inner atoms. The cell is neutral, so any charge on the defect comes from the electrodes, whose Fermi level sets it. Every value is for this cell's 6.3 × 10¹³ defects per cm², with no correction to a lone defect. Inside the oxide that density favours smaller charges, lowers a positive defect's levels and raises a negative one's. No value has vibrations or temperature.", "known_errors": "Against 10 measured barriers for electrons, in stacks with stoichiometric interfaces, HSE06 was 1.34 eV off on average (42% of their size), mostly too low. That failed our check, as it did no better between like cases than predicting no change. Against 8 measured barriers for electrons, in stacks with oxidised interfaces, HSE06 was 0.80 eV off on average (25% of their size), mostly too low. That failed our check, as it did no better between like cases than predicting no change. A defect's shift of the barrier had the measured sign in 9 of 9 cases in HSE06, as a median over sites, though 7 of those medians were under 0.1 eV. No formation energy or size of a shift was checked. Where this model's barriers differ from a real gate's, a defect inside the oxide can take another charge there, and its energy differs by about its charge times that. In r²SCAN, doubling the cell's area (at one k-point) lowered the formation energies of charged defects inside the oxide by 0.07 to 0.21 eV in HfO₂ (four cases, averaging 3.5% of their mean size) and by 0.4 to 0.5 eV in SiO₂ (three, 23%). It moved two in amorphous Al₂O₃ by −0.1 and +0.7 eV, the second of which had rebuilt the small cell's glass, and two at an interface by up to 0.06 eV. A harder search, from other random starts, agreed within 0.02 eV in 22 of 23 sampled cases, and lowered one O vacancy in a glass by 1.4 eV (23%). Both used only PET-MAD. Further starts from another learned potential lowered 5 of 50 cases by over 0.1 eV, by a median of 0.4 eV (19%) and up to 4.8, and the method says whether this case had those. No search annealed, so a lower form can still be missed, above all in a glass.", "notes": ["In HSE06, LAK, r²SCAN and PBEsol the oxide's inner atoms hold a little charge at the Fermi level, in the tails of the electrode's states or in states of their own.", "With a free spin HSE06 makes a false magnet of this electrode (0.10 μB on its average atom), so its values here have no spin.", "In LAK the spins of far atoms differ from the clean stack's, which adds noise to that energy."], "conventions": "A formation energy exchanges atoms with N₂ molecules and O₂ molecules. Edges and peaks count from the Fermi level, and the near atoms' places from the defect, with z rising through the oxide from interface 1 to 2. The barrier runs from the Fermi level to the oxide's conduction edge. The bands' shift fades towards a far electrode because the two are shorted. The barrier's shift follows that of the bands back to the nearer interface, and a positive one raises the electrode's effective work function. A peak is one in the density of Kohn–Sham states on the oxide's atoms near the defect, between −5 and +2.8 eV, and isn't a charge transition level. An orbital of both spins that lay wholly on those atoms would count as two states.", "the_site_in_the_clean_stack_in_r²SCAN": [{"atom": "O142", "bonds_angstrom": ["Zr 2.02", "Ti 2.06", "Ti 2.11", "Ti 2.12"], "bader_charge": -1.37}], "formation_energy_eV": {"HSE06": 2.29, "LAK": 2.38, "r²SCAN": 2.36, "PBEsol": 2.33}, "electron_barrier_of_the_clean_interface_eV": {"HSE06": 0.73, "LAK": 0.5, "r²SCAN": 0.49, "PBEsol": 0.39}, "shift_of_that_barrier_eV": {"HSE06": -0.01, "LAK": -0.01, "r²SCAN": -0.01, "PBEsol": -0.01}, "agreement_of_the_functionals": {"formation_energy": "the same sign in all, with a spread of 0.09 eV, or 4% of its mean size", "shift_of_the_barrier": "within 0.02 eV of zero in all, with a spread of 0.00 eV"}, "relaxed_structure": {"r²SCAN": {"bonds_angstrom": {"N357": {"Ti129": 1.98, "Zr158": 2.0, "Ti130": 2.09, "Ti133": 2.09}}, "largest_move_of_a_host_atom_angstrom": {"within 5 Å": 0.14, "beyond": 0.1}, "near_atoms_angstrom": {"N357": [0.0, 0.0, 0.0], "Ti129": [-1.34, -0.87, -1.18], "Zr158": [1.01, 0.79, 1.53], "Ti130": [0.06, 1.73, -1.17], "Ti133": [1.53, -0.89, -1.11], "O172": [-0.44, -0.46, 2.58], "N109": [-1.45, 0.88, -2.27], "O146": [2.88, -0.05, 0.27], "N113": [1.58, 0.87, -2.27], "N112": [0.08, -1.76, -2.32], "O143": [-1.28, -2.69, 0.0], "O145": [1.6, 2.53, 0.27], "O141": [-1.29, 2.72, -0.07], "O147": [1.61, -2.71, 0.24], "Zr153": [-2.06, -1.79, 1.63], "O167": [-0.5, 2.15, 2.52], "Ti91": [0.07, -0.01, -3.49]}}}, "other_minima_without_the_electronic_search": {"r²SCAN": [{"eV_higher": 0.85, "bonded_to": "three Ti and two Zr"}]}, "electrons": {"HSE06": {"oxide_edges_nearest_the_defect_in_the_clean_stack_eV": {"valence": -4.83, "conduction": 0.73}, "those_edges_as_the_layer_of_defects_shifts_them_eV": {"valence": -4.84, "conduction": 0.73}, "peaks_that_it_adds_in_that_gap": "none found", "bader_electrons_gained_by_the_electrode": -0.09, "bader_charges": {"N357": -1.71, "Ti129": 1.58, "Zr158": 2.54, "Ti130": 1.88, "Ti133": 1.83}, "their_changes_from_the_clean_stack": {"Ti129": 0.02, "Zr158": -0.12, "Ti130": 0.0, "Ti133": 0.01}, "shift_of_the_oxide's_bands_eV_by_distance_from_that_interface": {"4 Å": 0.0, "7 Å": 0.0, "9 Å": 0.0, "12 Å": 0.01, "14 Å": 0.01}}, "LAK": {"oxide_edges_nearest_the_defect_in_the_clean_stack_eV": {"valence": -4.08, "conduction": 0.5}, "those_edges_as_the_layer_of_defects_shifts_them_eV": {"valence": -4.09, "conduction": 0.49}, "peaks_that_it_adds_in_that_gap": "none found", "bader_electrons_gained_by_the_electrode": -0.14, "bader_charges": {"N357": -1.72, "Ti129": 1.6, "Zr158": 2.54, "Ti130": 1.9, "Ti133": 1.85}, "their_changes_from_the_clean_stack": {"Ti129": 0.03, "Zr158": -0.11, "Ti130": 0.01, "Ti133": 0.01}, "spin_on_the_near_atoms_muB": 0.07, "shift_of_the_oxide's_bands_eV_by_distance_from_that_interface": {"4 Å": -0.01, "7 Å": 0.0, "9 Å": 0.0, "12 Å": 0.0, "14 Å": 0.01}}, "r²SCAN": {"oxide_edges_nearest_the_defect_in_the_clean_stack_eV": {"valence": -3.97, "conduction": 0.49}, "those_edges_as_the_layer_of_defects_shifts_them_eV": {"valence": -3.97, "conduction": 0.48}, "peaks_that_it_adds_in_that_gap": "none found", "bader_electrons_gained_by_the_electrode": -0.09, "bader_charges": {"N357": -1.67, "Ti129": 1.56, "Zr158": 2.5, "Ti130": 1.84, "Ti133": 1.79}, "their_changes_from_the_clean_stack": {"Ti129": 0.02, "Zr158": -0.11, "Ti130": 0.0, "Ti133": 0.01}, "spin_on_the_near_atoms_muB": 0.0, "shift_of_the_oxide's_bands_eV_by_distance_from_that_interface": {"4 Å": 0.0, "7 Å": 0.0, "9 Å": 0.0, "12 Å": 0.0, "14 Å": 0.01}}, "PBEsol": {"oxide_edges_nearest_the_defect_in_the_clean_stack_eV": {"valence": -3.49, "conduction": 0.39}, "those_edges_as_the_layer_of_defects_shifts_them_eV": {"valence": -3.49, "conduction": 0.38}, "peaks_that_it_adds_in_that_gap": "none found", "bader_electrons_gained_by_the_electrode": -0.08, "bader_charges": {"N357": -1.58, "Ti129": 1.48, "Zr158": 2.38, "Ti130": 1.74, "Ti133": 1.7}, "their_changes_from_the_clean_stack": {"Ti129": 0.01, "Zr158": -0.11, "Ti130": 0.0, "Ti133": 0.0}, "spin_on_the_near_atoms_muB": 0.0, "shift_of_the_oxide's_bands_eV_by_distance_from_that_interface": {"4 Å": 0.0, "7 Å": 0.0, "9 Å": 0.0, "12 Å": 0.0, "14 Å": 0.01}}}, "run_times": ["search of the defect's forms with the learned potential PET-MAD (356 atoms): 411 s on 16 vCPUs (AMD EPYC).", "relaxation with r²SCAN (356 atoms): 15 s on one H200.", "single point with r²SCAN, 2 runs (356 atoms): 2,554 to 3,447 s each on 32 vCPUs (AMD EPYC).", "relaxation with r²SCAN, 5 runs (356 atoms): 1,609 to 5,888 s each on 32 vCPUs (AMD EPYC, Intel Xeon).", "relaxations with a learned potential, and not DFT (356 atoms): 12 s on one shared H100.", "single point with r²SCAN, 2 runs (356 atoms): 167 to 243 s each on one H200.", "single point with HSE06, 3 runs (356 atoms): 126 to 2,699 s each on one H200.", "single point with LAK, 2 runs (356 atoms): 3,952 to 6,548 s each on 32 vCPUs (AMD EPYC).", "single point with PBEsol, 2 runs (356 atoms): 561 to 1,048 s each on 32 vCPUs (AMD EPYC)."]}